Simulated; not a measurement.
{"formula": "BaYCoMnO5", "space_group": "Pm", "property": "relaxed structure and formation energy", "method": {"name": "r²SCAN", "program": "dft", "known_error": "On oxides and halides in our tests, it missed measured formation enthalpies by 0.07 eV per atom and volumes by 1% on average. Its competing phases and elements may have used any of our builds. Put on one zero, their energies agreed within 0.13 meV per atom in nine of ten, but about one magnetic run in fifty ended in another state."}, "notes": ["A learned potential took the relaxation's first steps, and DFT finished it. No distortion of lower symmetry was looked for, except any that an order of spins or orbitals brings, so the crystal may be unstable against one.", "The hull is built from a list of measured and predicted phases of these elements, in the same method. Most of those were relaxed by a learned potential and then loosely by DFT, which in a few left the potential's cell as it was.", "In our tests the cohesive energies of 22 transition metals missed by 0.4 eV per atom on average, and a compound carries its elements' errors in proportion.", "The states at the Fermi level are averaged over about 0.1 eV.", "A label such as O1 counts that element's sites, in the structure's order.", "Without a U, r²SCAN can turn an insulating oxide or halide with moments into a metal.", "r²SCAN can give a metal moments that are too large, or that the real one lacks, and can choose the wrong order.", "r²SCAN puts the magnetic metals Cr, Fe and Co too low in energy beside many of their compounds, so this crystal's energy above the hull may be too high."], "caution": "Some of these results are doubtful; see the notes after them.", "structure": {"cell": {"a": 3.906, "b": 3.865, "c": 7.52, "beta": 90.08}, "sites": [["Ba", "1a", 0, 0, 0], ["Y", "1a", 0.0063, 0, 0.4844], ["Co", "1b", 0.5018, 0.5, 0.2568], ["Mn", "1b", 0.5052, 0.5, 0.7246], ["O", "1a", 0.5053, 0, 0.6794], ["O", "1a", 0.5061, 0, 0.307], ["O", "1b", 0.0055, 0.5, 0.6771], ["O", "1b", 0.0108, 0.5, 0.2987], ["O", "1b", 0.5104, 0.5, 0.9878]], "relaxed_in": "r²SCAN", "before_relaxation": {"source": "a calculated one from the Materials Project", "space_group": "Pm", "cell": {"a": 7.837, "b": 3.937, "c": 8.707, "beta": 116.67}, "sites": [["Ba", "1a", 0, 0, 0], ["Ba", "1a", 0.4921, 0, 0.9928], ["Y", "1a", 0.2393, 0, 0.4766], ["Y", "1a", 0.7388, 0, 0.4761], ["Co", "1b", 0.3751, 0.5, 0.2482], ["Co", "1b", 0.8694, 0.5, 0.2432], ["Mn", "1b", 0.1094, 0.5, 0.7201], ["Mn", "1b", 0.6105, 0.5, 0.7187], ["O", "1a", 0.0897, 0, 0.6792], ["O", "1a", 0.3996, 0, 0.2971], ["O", "1a", 0.5864, 0, 0.6716], ["O", "1a", 0.9087, 0, 0.3134], ["O", "1b", 0.1614, 0.5, 0.3021], ["O", "1b", 0.2415, 0.5, 0.9838], ["O", "1b", 0.3315, 0.5, 0.6635], ["O", "1b", 0.6435, 0.5, 0.2999], ["O", "1b", 0.7432, 0.5, 0.9838], ["O", "1b", 0.831, 0.5, 0.6599]]}}, "values": {"formation_energy_eV_per_atom": -2.593, "energy_above_hull_meV_per_atom": 70, "cohesive_energy_eV_per_atom": 5.74, "band_gap_eV": 0.0, "states_at_fermi_level_per_eV_per_atom": 0.11, "unenhanced_sommerfeld_coefficient_mJ_per_K2_per_mol_of_atoms": 0.25, "density_g_per_cm3": 6.14, "volume_Å3_per_atom": 12.61, "magnetic_order": "ferrimagnetic", "kind_of_order_is_decided_in_this_method": false, "net_moment_μB_per_formula_unit": 1.61, "dimensions_of_bonding": 3, "is_polar": true, "nearest_neighbours_Å": {"Co–O": 1.94, "Mn–O": 1.96, "Y–O": 2.36, "Ba–O": 2.72}, "neighbours": {"Ba": "12 O at 2.72 to 3.12 Å [BaO₁₂ cuboctahedron]", "Y": "8 O at 2.36 to 2.45 Å [YO₈ cube]", "Co": "5 O at 1.94 to 2.02 Å [CoO₅ square pyramid]", "Mn": "5 O (2 at 1.96, 2 at 1.98 and 1 at 1.99 Å) [MnO₅ square pyramid]", "O1 and O3": "2 Mn at 1.96 to 1.99 Å (159 to 160° apart), 2 Y at 2.42 to 2.45 Å and 2 Ba at 3.09 to 3.12 Å", "O2 and O4": "2 Co at 1.94 to 2.01 Å (158 to 162° apart), 2 Y at 2.36 to 2.38 Å and 2 Ba at 2.96 to 3.04 Å", "O5": "1 Mn at 1.98 Å, 1 Co at 2.02 Å (Mn–O–Co 178°) and 4 Ba (2 at 2.72 and 2 at 2.78 Å)"}, "shortest_distances_of_other_pairs_Å": {"Y–Co": 3.23, "Y–Mn": 3.28, "Ba–Co": 3.36, "Ba–Mn": 3.43, "Co–Mn": 3.52, "Ba–Y": 3.64, "Ba–Ba": 3.86, "Y–Y": 3.86, "Co–Co": 3.86, "Mn–Mn": 3.86}, "lowest_mixture_of_other_formulas": [{"formula": "BaMnO3", "space_group": "P6_3mc", "share_of_atoms": 0.556, "formation_energy_eV_per_atom": -2.62, "structure_is_from": "the Materials Project"}, {"formula": "Y2O3", "space_group": "Ia-3", "share_of_atoms": 0.278, "formation_energy_eV_per_atom": -3.871, "structure_is_from": "the Materials Project"}, {"formula": "Co3O4", "space_group": "Fd-3m", "share_of_atoms": 0.097, "formation_energy_eV_per_atom": -1.364, "structure_is_from": "the Materials Project"}, {"formula": "Co", "share_of_atoms": 0.069}], "energy_above_that_mixture_meV_per_atom": 70}, "notes_on_the_results": {"notes": ["The crystal's structure is within 0.1 Å of space group P4mm.", "The crystal's relaxation began in space group Pm with 18 atoms in the primitive cell, and ended within 0.03 Å of a smaller cell in that group.", "Through its 12 O, Ba shares faces with 4 Ba, 2 Y, 4 Co and 4 Mn, and corners with 4 Ba and 8 Y. Through its 8 O, Y shares faces with 2 Ba, edges with 4 Y, 4 Co and 4 Mn, and corners with 8 Ba. Through its 5 O, Co shares faces with 4 Ba, edges with 4 Y, and corners with 4 Co (Co–O–Co 158 to 162°) and 1 Mn. Through its 5 O, Mn shares faces with 4 Ba, edges with 4 Y, and corners with 1 Co and 4 Mn (Mn–O–Mn 159 to 160°).", "The formation energy is relative to bcc Ba, hcp Y (ferromagnetic in r²SCAN, unlike the real metal; the moments lower that metal by about 40 meV per Y atom), ferromagnetic fcc Co (lower in r²SCAN than its usual form), antiferromagnetic δ-Mn (lower in r²SCAN than its usual form) and O₂ molecules.", "Another structure of this formula, one from the Materials Project in space group P4/nmm, lies 26 meV per atom below the crystal. That structure has a formation energy of −2.620 eV per atom and 12.6 Å³ per atom, and is listed with 18 atoms in its primitive cell. On its own mesh of k-points, that structure's gap is 1.0 eV in r²SCAN (a full calculation may find another magnetic order, and a gap that differs by about 1 eV).", "The magnetic order is undecided, since the lowest states are too close to rank with confidence.", "Its electrons could fill whole bands, but these overlap the next by at least 1.77 eV."]}, "run_times": {"relaxation_and_ground_state": ["The learned potential PET-OMat, first guess at the structure, which DFT may not use (18 atoms): 8 s on 4 vCPUs (Intel Xeon).", "r²SCAN single point (18 atoms, 48 k-points, spin-polarised): 65 s on 4 vCPUs (Intel Xeon).", "r²SCAN single point, 18 runs (spin-polarised): from 33 s (18 atoms, 120 k-points, light settings) to 2.6 min (36 atoms, 72 k-points, light settings) on 16 vCPUs, summing to 23 min.", "r²SCAN relaxation, 10 runs (spin-polarised): from 59 s (18 atoms, 180 k-points, 9 steps) to 14 min (36 atoms, 96 k-points, 23 steps) on 16 vCPUs, summing to 55 min.", "r²SCAN single point, 5 runs (spin-polarised, light settings): from 84 s to 4.3 min (both of those: 18 atoms, 120 k-points) on 16 vCPUs (Intel Xeon), summing to 16 min.", "r²SCAN relaxation (36 atoms, 240 k-points, spin-polarised, 5 steps): 28 min on 16 vCPUs (AMD EPYC).", "r²SCAN single point with band energies (9 atoms, 800 k-points, bands at 482 k-points, spin-polarised): 36 s on 16 vCPUs (AMD EPYC).", "Together these used 32 vCPU-hours."]}}